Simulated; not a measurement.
{"formula": "La2IrO6", "space_group": "P2_1/c", "property": "relaxed structure and formation energy", "method": {"name": "r²SCAN", "program": "dft", "known_error": "On oxides and halides in our tests, it missed measured formation enthalpies by 0.07 eV per atom and volumes by 1% on average. Its competing phases and elements may have used any of our builds. Put on one zero, their energies agreed within 0.13 meV per atom in nine of ten, but about one magnetic run in fifty ended in another state."}, "notes": ["A learned potential took the relaxation's first steps, and DFT finished it. No distortion of lower symmetry was looked for, except any that an order of spins or orbitals brings, so the crystal may be unstable against one.", "The values with spin–orbit coupling rest on a further run, with no atom moved and the spins started along c. All the others leave it out.", "The hull is built from a list of measured and predicted phases of these elements, in the same method. Most of those were relaxed by a learned potential and then loosely by DFT, which in a few left the potential's cell as it was.", "In our tests the cohesive energies of 22 transition metals missed by 0.4 eV per atom on average, and a compound carries its elements' errors in proportion.", "A label such as O1 counts that element's sites, in the structure's order.", "The formation energy is relative to double hcp La, fcc Ir and O₂ molecules.", "Our list of phases has no other structure of this formula, so none was compared.", "With spin–orbit coupling a gap in r²SCAN is usually too narrow, so it needn't be nearer the real one than the gap without.", "The magnetic orders were compared without spin–orbit coupling, which is strong on Ir, and can change which is lowest.", "r²SCAN can choose the wrong magnetic order, or give one to a crystal that really has none."], "caution": "Some of these results are doubtful; see the notes after them.", "structure": {"cell": {"a": 5.476, "b": 6.295, "c": 9.063, "beta": 122.34}, "sites": [["La", "4e", 0.2809, 0.0915, 0.7464], ["Ir", "2a", 0, 0, 0], ["O", "4e", 0.1157, 0.0481, 0.238], ["O", "4e", 0.2012, 0.7304, 0.0645], ["O", "4e", 0.3441, 0.1486, 0.0468]], "relaxed_in": "r²SCAN", "before_relaxation": {"source": "a calculated one from the Alexandria database", "space_group": "P2_1/c", "cell": {"a": 5.556, "b": 6.297, "c": 9.171, "beta": 122.52}, "sites": [["La", "4e", 0.2808, 0.0921, 0.7488], ["Ir", "2a", 0, 0, 0], ["O", "4e", 0.1069, 0.0523, 0.2368], ["O", "4e", 0.2041, 0.7282, 0.0688], ["O", "4e", 0.346, 0.15, 0.0497]]}}, "values": {"formation_energy_eV_per_atom": -2.475, "energy_above_hull_meV_per_atom": 0, "cohesive_energy_eV_per_atom": 6.03, "band_gap_eV": 0.85, "gap_is_direct": true, "least_direct_gap_eV": 0.85, "density_g_per_cm3": 7.12, "volume_Å3_per_atom": 14.67, "magnetic_order": "antiferromagnetic", "kind_of_order_is_decided_in_this_method": true, "net_moment_μB_per_formula_unit": 0.0, "formation_energy_with_spin_orbit_eV_per_atom": -2.483, "band_gap_with_spin_orbit_eV": 0.72, "dimensions_of_bonding": 3, "is_polar": false, "nearest_neighbours_Å": {"Ir–O": 1.92, "La–O": 2.42}, "neighbours": {"La": "8 O at 2.42 to 2.78 Å [1 more O at 3.35 Å]", "Ir": "6 O (2 at 1.92 and 4 at 1.94 Å) [IrO₆ octahedron]", "O1": "1 Ir at 1.92 Å and 2 La at 2.42 and 2.43 Å", "O2": "1 Ir at 1.94 Å and 3 La (1 at 2.50, 1 at 2.65 and 1 at 2.78 Å)", "O3": "1 Ir at 1.94 Å and 3 La (1 at 2.43, 1 at 2.58 and 1 at 2.60 Å)"}, "shortest_distances_of_other_pairs_Å": {"La–Ir": 3.21, "La–La": 3.94}, "lowest_mixture_of_other_formulas": [{"formula": "La3IrO7", "space_group": "Cmcm", "share_of_atoms": 0.611, "formation_energy_eV_per_atom": -2.859, "structure_is_from": "the Materials Project"}, {"formula": "La3Ir3O11", "space_group": "Pn-3", "share_of_atoms": 0.315, "formation_energy_eV_per_atom": -2.205, "structure_is_from": "the Materials Project"}, {"formula": "O2", "space_group": "C2/m", "share_of_atoms": 0.074, "formation_energy_eV_per_atom": -0.028, "structure_is_from": "the Materials Project"}], "energy_above_that_mixture_meV_per_atom": -31}, "notes_on_the_results": {"notes": ["Through its 8 O, La shares a face with 1 Ir, edges with 4 La and 2 Ir, and corners with 6 La and 1 Ir. Through its 6 O, Ir shares faces with 2 La, edges with 4 La, and corners with 2 La.", "The relaxed crystal is itself among the listed phases, one from Alexandria.", "The band gap is direct, at the zone-boundary point k = (0, 0, 0.5). The valence bands are as high at a point near k = (0.26, 0.03, −0.5), to within 0.01 eV. Here k is in the reciprocal axes of the conventional cell.", "Without a U, the gap in r²SCAN of a compound with moments on an open d shell can be several times too narrow."]}, "run_times": {"relaxation_and_ground_state": ["The learned potential PET-MAD, first guess at the structure, which DFT may not use (18 atoms): 17 s on 4 vCPUs (Intel Xeon).", "r²SCAN single point, 3 runs (18 atoms): from 18 s (36 k-points, spin-polarised) to 56 s (192 k-points, spin-polarised) on 4 vCPUs (Intel Xeon), summing to 1.8 min.", "r²SCAN single point, 12 runs (spin-polarised): from 7 s (18 atoms, 72 k-points, light settings) to 22 s (36 atoms, 36 k-points, light settings) on 16 vCPUs (AMD EPYC), summing to 2.5 min.", "r²SCAN single point (18 atoms, 140 k-points, spin-polarised): 3 s on one H100 GPU.", "r²SCAN relaxation (18 atoms, 72 k-points, spin-polarised, 6 steps): 9 s on 16 vCPUs (AMD EPYC).", "r²SCAN single point with band energies, 2 runs (18 atoms, 140 k-points, spin-polarised): 18 s (bands at 61 k-points) and 49 s (bands at 260 k-points) on 16 vCPUs.", "r²SCAN single point with band energies, 2 runs (18 atoms, spin-polarised): 36 s (48 k-points, bands at 15 k-points) and 86 s (140 k-points, bands at 30 k-points) on 4 vCPUs (Intel Xeon).", "r²SCAN+SOC single point with band energies (18 atoms, 48 k-points, bands at 15 k-points): 5.8 min on 4 vCPUs (Intel Xeon 6975P-C).", "r²SCAN+SOC single point with band energies (18 atoms, 48 k-points, with a search for the band edges over many further k-points): 10 min on 16 vCPUs (Intel Xeon).", "Together these used 4.3 vCPU-hours and 3 s of an H100."]}}